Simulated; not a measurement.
{"formula": "Pb3CdI2Cl6", "space_group": "C2/m", "property": "Bader charges", "method": {"name": "r²SCAN+rVV10, with Bader's analysis of the density", "program": "our DFT code", "known_error": "In our tests on over 100 crystals, our DFT code's and VASP's mean charges of an element differed by 0.01 e in the median, and by about 0.3 e at most, in perchlorates, where our DFT code's match a calculation with all the electrons."}, "notes": ["A Bader charge is not an oxidation state: in a salt it's usually smaller, and in an alloy it also counts how the atoms share the space.", "Our own script averages the atoms' charges, and gives any maximum of the density on a bond between two like atoms of a non-metal or metalloid to those atoms.", "The values leave out spin–orbit coupling.", "The remaining notes are on the crystal's structure and ground state.", "Without spin–orbit coupling, the gap in r²SCAN+rVV10 of a halide of Tl or Pb is typically about 10% too narrow.", "With spin–orbit coupling a gap in r²SCAN+rVV10 is usually too narrow, so it needn't be nearer the real one than the gap without."], "values": {"mean_charges_e": {"Pb": 1.23, "Cd": 1.24, "I": -0.47, "Cl": -0.66}, "mean_basin_volumes_Å3": {"Pb": 25.3, "Cd": 16.4, "I": 49.3, "Cl": 33.3}}, "structure": {"cell": {"a": 14.697, "b": 8.111, "c": 6.679, "beta": 95.06}, "sites": [["Pb", "2a", 0, 0, 0], ["Pb", "4f", 0.25, 0.25, 0.5], ["Cd", "2d", 0, 0.5, 0.5], ["I", "4i", 0.1948, 0, 0.8341], ["Cl", "4i", 0.3453, 0, 0.2887], ["Cl", "8j", 0.0696, 0.2579, 0.2795]], "relaxed_in": "r²SCAN+rVV10", "starting_structure": "a calculated one from the Alexandria database"}, "ground_state": {"method": "r²SCAN+rVV10", "program": "our DFT code", "energy_above_hull_meV_per_atom": 90, "magnetic_order": "none"}, "run_times": {"this_property": ["Our DFT code, r²SCAN+rVV10 single point with Bader charges (12 atoms, 96 k-points): 12 s on 16 vCPUs (Intel Xeon)."]}}